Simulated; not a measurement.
{"step": "SiH3Cl* → SiH3* + Cl*", "face": "CoSi(100)", "about": "Part of a network of reactions for the thermal atomic layer deposition of CoSi on itself. The slab was cut from the crystal at rev-vdW-DF2's lattice (a = 4.419 Å), and is 7.5 Å thick, with its lowest 50% of atoms held and Co and Si outermost. In rev-vdW-DF2 it had the lowest surface energy, by only 1 to 3%, of 29 endings of 6 low-index faces that aren't polar, each in its smallest cell, at chemical potentials midway between those of the film's equilibria with its two neighbouring solids. In rev-vdW-DF2's tests of this slab with Cl, CO and an adatom, a finer k-mesh than the energies' moved an energy of adsorption by up to 0.008 eV (0.5%), a wider cell (where the site was the same) by 0.005 eV (0.3%), and more held layers by 0.01 eV (0.7%), where the percentages are of those energies' mean size. The clean slab has no moment in rev-vdW-DF2, but r²SCAN+rVV10 has a magnetic state that is 20 meV an atom lower, which isn't used.", "method": "Plane-wave PAW DFT in our DFT code. rev-vdW-DF2 made the structures and vibrations, from starts that learned potentials proposed, and r²SCAN+rVV10, optB88-vdW and RPBE are single points on those structures. optB88-vdW is close kin to rev-vdW-DF2, so their agreement shows little, and RPBE has no dispersion, so it binds large fragments too weakly. A star marks what is adsorbed. Each fragment is alone in its cell on a clean face, where a film that grows is crowded and rough. Energies are electronic, with no zero-point energy unless they say so. The slab is Co48Si48, with its lowest 48 atoms held, in a cell of 1.17 nm² by 22.5 Å, with a dipole correction. Its k-mesh is 2×2 shifted for structures and 3×3 for energies, which are extrapolated from a Gaussian smearing of 0.2 eV. Each energy had a search for lower electronic states. rev-vdW-DF2's also tested for a magnet, and the other methods have spin only where it found one. Wavenumbers are with the slab held still, so by the reduced mass the stretch of a bond to one of its atoms is too low, by up to about half where that atom is much the lighter. Reactants and products are each at their lowest found, and apart, from runs that aren't among those timed here. For a metal complex that any cycle doses, a whole silane, H2, O2, O3 and N2O, that is only among the forms in which it lands from the gas. Free molecules and solids were relaxed in rev-vdW-DF2 too, in cells and meshes of their own, and each method has one cutoff for them and the slab. Atoms count as bonded within 1.22 times the sum of their covalent radii plus 0.1 Å, and hollows of different stacking aren't told apart.", "search": "The learned potential PET-MAD began 18 scans and 40 guesses with the bonds half made, and refined the lowest, which it also tried at 24 other places. Another learned potential climbed from 32 copies of the lowest tops. DFT tried 3 of the lowest paths, and a lower one may exist. Moves between sites and conformers are taken to be faster than the step. One calculator jumped between all these structures, which is the likely cause of any warning on its trajectory's energy.", "known_errors": ["Against 15 barriers of small molecules on Ru, Rh, Ir and NiAl, derived from measurements (three are those of functionals that match molecular beams, one of them RPBE), the mean absolute error was 0.41 eV (46% of the mean size) in rev-vdW-DF2, 0.50 (55%) in r²SCAN+rVV10, 0.35 (39%) in optB88-vdW and 0.16 (18%) in RPBE. On average rev-vdW-DF2 put the 7 from the gas 0.56 eV (77%) too low, the 5 splittings on the surface 0.29 eV (31%) too low and the 3 recombinations 0.28 eV (22%) too high. In rev-vdW-DF2, 29 differences between them of over 0.2 eV (0.87 on average) were 58% off, and 86% had the right sign. So rev-vdW-DF2 missed our pass mark (0.2 eV and 25%, with differences under 50% off and 85% right in sign). RPBE met it. Trends between faces are barely tested. No measured case had a halogen, a precursor or a large ligand, or was on Mo or a silicide.", "A random 162 steps were searched again on PET-MAD alone, about three times as hard and from another seed. In rev-vdW-DF2 its top was over 0.1 eV lower (about 14% of a typical barrier) in 24, and that much higher in 11. Only 10 of the lower ones were converged saddles that lead to the products, and those were at most 0.5 eV lower.", "As a test of the program alone, VASP made r²SCAN+rVV10 single points on the same structures for 1099 steps of smaller fragments without spin. Its barriers differed from our DFT code's by a mean 0.004 eV (0.6% of their mean size), and by at most 0.03."], "outcome": "The top is a saddle that was converged on DFT's forces, with a negative curvature along its mode. DFT relaxations from its two sides gave the structures before and after it. Those could stop at 0.05 eV/Å, so either may be a shelf and no true minimum.", "top_above_the_reactants_eV": {"rev-vdW-DF2": 0.4, "r²SCAN+rVV10": 0.44, "optB88-vdW": 0.38, "RPBE": 0.38, "range": "0.06 eV, 15% of their mean size (0.06 eV without RPBE)"}, "top_above_the_free_molecule_eV": {"rev-vdW-DF2": -1.17, "r²SCAN+rVV10": -1.34, "optB88-vdW": -1.11, "RPBE": -0.36, "range": "0.98 eV, 98% of their mean size (0.23 eV without RPBE)", "signs": "agree"}, "reaction_energy_eV": {"rev-vdW-DF2": -0.06, "r²SCAN+rVV10": -0.15, "optB88-vdW": 0.04, "RPBE": -0.04, "range": "0.19 eV, of values near zero (0.19 eV without RPBE)", "signs": "differ"}, "rates": {"about": "By transition-state theory, at kT/h over the highest in free energy of the top and the two sides, with no tunnelling, diffusion or count of equivalent paths. Where two fragments meet, a constant is per site, and is to be multiplied by both coverages. The adsorbate's atoms vibrate harmonically on a rigid slab, with imaginary modes and those under 50 cm⁻¹ raised to that, which understates the entropy of what is loosely bound.", "°C": [200, 300, 400], "forward": {"rev-vdW-DF2_zero_point_change_to_the_top_eV": -0.02, "rev-vdW-DF2_prefactor_over_the_top_at_300_°C_per_s": "6.1e+12", "log10_rate_constant_per_s": {"rev-vdW-DF2": [8.7, 9.4, 9.9], "r²SCAN+rVV10": [8.2, 9.1, 9.6], "optB88-vdW": [8.8, 9.5, 10.0], "RPBE": [8.8, 9.6, 10.1], "range": [0.6, 0.5, 0.5], "range_without_RPBE": [0.6, 0.4, 0.4]}}, "backward": {"rev-vdW-DF2_zero_point_change_to_the_top_eV": 0.01, "rev-vdW-DF2_prefactor_over_the_top_at_300_°C_per_s": "6.6e+12", "log10_rate_constant_per_s": {"rev-vdW-DF2": [7.9, 8.7, 9.4], "r²SCAN+rVV10": [6.4, 7.5, 8.3], "optB88-vdW": [9.1, 9.8, 10.2], "RPBE": [8.2, 9.0, 9.6], "range": [2.7, 2.3, 1.9], "range_without_RPBE": [2.7, 2.3, 1.9]}}, "from_the_gas": {"about": "Of an ideal gas that is trapped at every collision, and then either leaves or takes this step, on 15 sites a nm².", "collisions_per_site_and_s_at_10_Pa": [9900.0, 9000.0, 8300.0], "log10_chance_per_collision": {"rev-vdW-DF2": [0.0, 0.0, 0.0], "r²SCAN+rVV10": [0.0, 0.0, 0.0], "optB88-vdW": [0.0, 0.0, 0.0], "RPBE": [-0.6, -1.0, -1.4], "range": [0.6, 1.0, 1.4], "range_without_RPBE": [0.0, 0.0, 0.0]}}}, "in_rev-vdW-DF2": {"apart": {"SiH3Cl*": "Si to 1 Co; H to 1 Co; Cl to 1 Co", "Cl*": "Cl to 1 Co and 1 Si", "SiH3*": "Si to 2 Co and 2 Si; H to 1 Co"}, "along_the_path": {"before": {"eV_against_the_top_on_the_structures_mesh": -0.16, "parting_Si1–Cl5_Å": 2.35, "bonded": "Si to 1 Co and 1 Si; H to 1 Co; Cl to 1 Co"}, "top": {"eV_against_the_top_on_the_structures_mesh": 0.0, "parting_Si1–Cl5_Å": 2.86, "bonded": "Si to 1 Co and 1 Si; H to 1 Co; Cl to 1 Co"}, "after": {"eV_against_the_top_on_the_structures_mesh": -0.25, "parting_Si1–Cl5_Å": 4.49, "bonded": "Si to 1 Co and 1 Si; H to 1 Co; Cl to 1 Co and 1 Si"}}, "at_the_top": {"bonds_to_the_slab_Å": {"Si1–Co(s)": [2.32], "Si1–Si(s)": [2.44], "H3–Co(s)": [1.59], "Cl5–Co(s)": [2.23]}, "own_bonds_Å": {"Si1–H2": 1.49, "Si1–H3": 1.68, "Si1–H4": 1.49}, "bader_charge_e": -0.39, "bader_charges_e": {"Si1": 1.89, "H2": -0.63, "H3": -0.49, "H4": -0.63, "Cl5": -0.53}, "work_function_eV": {"clean": 4.79, "with_it": 5.02}, "d_band_centre_of_the_bonded_atoms_when_clean_eV": -1.05, "largest_move_of_a_slab_atom_Å": 0.14, "wavenumbers_cm-1": "31i 60 88 159 239 288 402 450 620 707 892 1185 1590 2147 2178", "structure_Å": "Si1 0.00 0.00 2.04; H2 -0.86 -0.65 3.08; H3 -0.98 1.30 1.60; H4 1.15 0.73 2.65; Cl5 2.00 -2.03 2.23; Si(s) 0.18 -1.29 -0.02; Co(s) -0.82 0.89 0.07; Co(s) 2.32 -2.31 0.05"}}, "doubts": ["Some of these results are doubtful; see the notes after them."], "notes_on_the_results": {"doubts": ["On PET-MAD the molecule broke as it landed in 18 of 40 tries, so it probably also has a faster way to split than this one."]}, "run_times": ["a search for a fragment's poses with the learned potential PET-MAD (101 atoms): 485 s on 16 vCPUs (AMD EPYC).", "a search for a step's saddles with the learned potential PET-MAD (101 atoms): 586 s on 16 vCPUs (AMD EPYC).", "rev-vdW-DF2 search for a saddle and its ends in our DFT code, with the learned potential PET-MAD choosing the steps, 2 runs (101 atoms): 517 to 806 s each on 16 vCPUs (AMD EPYC).", "rev-vdW-DF2 relaxation of a slab in our DFT code (96 atoms): 26 s on 16 vCPUs (AMD EPYC).", "rev-vdW-DF2 single point on a slab in our DFT code, with a search for lower electronic states, 3 runs (96 to 101 atoms): 20 to 677 s each on 16 vCPUs (AMD EPYC).", "r²SCAN+rVV10 single point on a slab in our DFT code, with a search for lower electronic states, 2 runs (96 to 101 atoms): 140 to 211 s each on 16 vCPUs (AMD EPYC).", "optB88-vdW single point on a slab in our DFT code, with a search for lower electronic states, 2 runs (96 to 101 atoms): 38 to 66 s each on 16 vCPUs (AMD EPYC, Intel Xeon).", "RPBE single point on a slab in our DFT code, with a search for lower electronic states, 2 runs (96 to 101 atoms): 33 to 52 s each on 16 vCPUs (AMD EPYC).", "searches for saddles and their ends with a learned potential, and not DFT (101 atoms): 21 s on one shared H100.", "rev-vdW-DF2 force constants of an adsorbate by finite differences in our DFT code (101 atoms): 549 s on 16 vCPUs (AMD EPYC)."]}